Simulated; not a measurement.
{"fragment": "HCl", "formula": "HCl", "face": "NiSi₂(111)", "about": "Part of a network of reactions for the thermal atomic layer deposition of NiSi2 on itself. The slab was cut from the crystal at rev-vdW-DF2's lattice (a = 5.437 Å), and is 10.9 Å thick, with its lowest 50% of atoms held and Si outermost. In rev-vdW-DF2 it had the lowest surface energy of 18 endings of 9 low-index faces that aren't polar, each in its smallest cell, at chemical potentials midway between those of the film's equilibria with its two neighbouring solids. In rev-vdW-DF2's tests of this slab with Cl, CO and an adatom, a finer k-mesh than the energies' moved an energy of adsorption by up to 0.02 eV (2.5%), a wider cell (where the site was the same) by 0.009 eV (1.1%), and more held layers by 0.01 eV (1.2%), where the percentages are of those energies' mean size.", "method": "Plane-wave PAW DFT. rev-vdW-DF2 made the structures and vibrations, from starts that learned potentials proposed, and r²SCAN+rVV10, optB88-vdW and RPBE are single points on those structures. optB88-vdW is close kin to rev-vdW-DF2, so their agreement shows little, and RPBE has no dispersion, so it binds large fragments too weakly. A star marks what is adsorbed. Each fragment is alone in its cell on a clean face, where a film that grows is crowded and rough. Energies are electronic, with no zero-point energy unless they say so. The slab is Ni36Si72, with its lowest 54 atoms held, in a cell of 1.15 nm² by 27.5 Å, with a dipole correction. Its k-mesh is 2×2 shifted for structures and 3×3 shifted for energies, which are extrapolated from a Gaussian smearing of 0.2 eV. Each energy had a search for lower electronic states. rev-vdW-DF2's also tested for a magnet, and the other methods have spin only where it found one. Free molecules and solids were relaxed in rev-vdW-DF2 too, in cells and meshes of their own, and each method has one cutoff for them and the slab. Atoms count as bonded within 1.22 times the sum of their covalent radii plus 0.1 Å, and hollows of different stacking aren't told apart. Wavenumbers are with the slab held still, so by the reduced mass the stretch of a bond to one of its atoms is too low, by up to about half where that atom is much the lighter.", "search": "The learned potential PET-MAD relaxed 32 starts, which were made by docking it at random sites. It then tried 16 changes to the lowest. Another learned potential relaxed 48 more starts. DFT relaxed 5 of the proposed structures.", "known_errors": ["Against 9 binding energies of H, O and small molecules on Ru, Rh and Ir, derived from measurements, the mean absolute error was 0.33 eV (29% of the mean size) in rev-vdW-DF2, 0.49 (43%) in r²SCAN+rVV10, 0.33 (29%) in optB88-vdW and 0.29 (25%) in RPBE. In rev-vdW-DF2, all of them were too strong. RPBE's error is mostly that of NH₃ and two alkanes, which it binds too weakly or not at all. In rev-vdW-DF2, 7 differences between them of over 0.2 eV (0.61 on average) were 25% off, and 100% had the right sign. So rev-vdW-DF2 missed our pass mark (0.2 eV and 25%, with differences under 50% off and 85% right in sign). Trends between faces are barely tested. No measured case had a halogen, a precursor or a large ligand, or was on Mo or a compound.", "A random 75 early fragments were searched again, about three times as hard and from another seed. In rev-vdW-DF2 that found a state over 0.1 eV lower (3% of a mean formation energy) in 6 of them, by at most 0.8 eV. The larger ones among them had had about 50 to 65 starts on PET-MAD, where later ones have 112."], "first_starts_that_became_something_else_on_PET-MAD": {"Cl* + H*": 6}, "adsorption_energy_eV": {"reaction": "HCl(g) → HCl*", "rev-vdW-DF2": -0.2, "r²SCAN+rVV10": -0.2, "optB88-vdW": -0.23, "RPBE": 0.01, "range": "0.24 eV, 150% of their mean size (0.03 eV without RPBE)", "signs": "too near zero to tell"}, "desorption": {"about": "Whole, by detailed balance with an ideal gas, assuming that every collision sticks with no barrier, on 15 sites a nm². It may react sooner. The adsorbate's atoms vibrate harmonically on a rigid slab, with imaginary modes and those under 50 cm⁻¹ raised to that, which understates the entropy of what is loosely bound.", "°C": [200, 300, 400], "rev-vdW-DF2_zero_point_change_on_adsorbing_eV": 0.02, "free_energy_of_adsorption_at_10_Pa_eV": {"rev-vdW-DF2": [0.74, 0.92, 1.11], "r²SCAN+rVV10": [0.74, 0.92, 1.11], "optB88-vdW": [0.71, 0.89, 1.08]}, "log10_rate_constant_per_s": {"rev-vdW-DF2": [12.0, 12.2, 12.3], "r²SCAN+rVV10": [12.0, 12.2, 12.4], "optB88-vdW": [11.7, 11.9, 12.1], "range": [0.3, 0.3, 0.3]}, "unbound_at_this_structure_or_too_weakly_bound_for_a_rate_in": ["RPBE"]}, "in_rev-vdW-DF2": {"bonded": "no bond to the slab", "bonds_to_the_slab_Å": "none, and the nearest contact is 2.73 Å", "own_bonds_Å": {"Cl1–H2": 1.31}, "bader_charge_e": -0.07, "bader_charges_e": {"Cl1": -0.32, "H2": 0.26}, "work_function_eV": {"clean": 4.74, "with_it": 5.1}, "largest_move_of_a_slab_atom_Å": 0.01, "wavenumbers_cm-1": "16 17 57 194 200 2603", "structure_Å": "Cl1 0.00 0.00 3.33; H2 0.01 0.00 2.02"}, "run_times": ["a search for a fragment's poses with the learned potential PET-MAD (110 atoms): 308 s on 16 vCPUs (AMD EPYC).", "relaxations with a learned potential, and not DFT (110 atoms): 8 s on one shared H100.", "rev-vdW-DF2 relaxation of a slab, 6 runs (108 to 110 atoms): 33 to 213 s each on 16 vCPUs (AMD EPYC).", "rev-vdW-DF2 single point on a slab, with a search for lower electronic states, 3 runs (108 to 110 atoms): 26 to 387 s each on 16 vCPUs (AMD EPYC).", "r²SCAN+rVV10 single point on a slab, with a search for lower electronic states, 2 runs (108 to 110 atoms): 128 to 254 s each on 16 vCPUs (AMD EPYC).", "optB88-vdW single point on a slab, with a search for lower electronic states, 2 runs (108 to 110 atoms): 47 to 83 s each on 16 vCPUs (AMD EPYC).", "RPBE single point on a slab, with a search for lower electronic states, 2 runs (108 to 110 atoms): 45 to 54 s each on 16 vCPUs (AMD EPYC).", "rev-vdW-DF2 force constants of an adsorbate by finite differences in the DFT code (110 atoms): 302 s on 16 vCPUs (AMD EPYC)."]}